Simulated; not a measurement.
{"formula": "Y2IrAgC", "space_group": "P4/mmm", "property": "optical response and colour of a metal", "method": {"name": "r²SCAN", "program": "dft", "known_error": "In our tests on 21 metals, its reflectance near 633 nm missed the measured one by 4 percentage points in the median, but by 19 to 28 in copper, TiN and AuAl₂, and in an earlier test by 38 in VN."}, "notes": ["The spectrum is that of independent particles, without local fields or spin–orbit coupling. The free electrons' damping isn't calculated, but taken as 0.1 eV. The transitions between bands are smeared by 0.1 eV, and their lifetimes, which would smooth peaks and dips, are left out.", "A reflectance is a flat surface's at normal incidence, and the colour is that of its mirror reflection in daylight. They and ε are means over polarisations. The film is free-standing and has that mean ε, and the sunlight is AM1.5G. The sphere is far smaller than the wavelength, and a value for a range is a mean over photon energy. The dip is the lowest clear local minimum from 390 to 750 nm, and its place is only rough.", "r²SCAN puts the filled d bands of Ag too high, so any transitions from them begin too low, in a true metal by some tenths of an eV.", "The lowest plasmon is taken as the first energy at which ε₁ rises through zero with an ε₂ under 2, or under 5 if that zero is sharp. The strongest peak of energy loss can lie far higher."], "structure": {"cell": {"a": 5.016, "c": 3.849}, "sites": [["Y", "2e", 0, 0.5, 0.5], ["Ir", "1a", 0, 0, 0], ["Ag", "1c", 0.5, 0.5, 0], ["C", "1b", 0, 0, 0.5]], "relaxed_in": "r²SCAN", "starting_structure": "a calculated one from the Open Quantum Materials Database"}, "values": {"unscreened_plasma_energy_of_free_electrons_eV": 3.93, "least_unscreened_plasma_energy_over_polarisations_eV": 3.81, "polarisation_of_plasmon_and_onset": "along c", "lowest_plasmon_eV": 7.95, "interband_onset_eV": null, "reflectance_percent": {"450 nm": 45, "550 nm": 41, "633 nm": 42, "650 nm": 42}, "permittivity_at_633_nm": {"ε1": 2.6, "ε2": 12}, "dip_in_reflectance": {"wavelength_nm": 590, "reflectance_percent": 41}, "interband_ε2": {"0.5 eV": 25, "0.75 eV": 37, "1 eV": 22, "1.25 eV": 14, "1.5 eV": 13, "2 eV": 12, "3 eV": 12, "5 eV": 6.0}, "colour_CIELAB": {"L*": 70, "a*": 1, "b*": -3, "C*": 4}, "sunlight_absorbed_by_an_opaque_piece_percent": 51, "daylight_through_a_10_nm_film_percent": 35, "width_of_hyperbolic_range_eV": 0.0, "absorption_of_a_small_sphere_in_water_um2_per_um3": {"400 to 700 nm": 16, "700 to 1350 nm": 8.6}, "mean_interband_ε2_from_800_to_2500_nm": 23}, "ground_state": {"method": "r²SCAN", "program": "dft", "energy_above_hull_meV_per_atom": 0, "magnetic_order": "none"}, "notes_on_the_results": {"notes": ["The free electrons' plasma energy is 3.93 eV (3.8 across c and 4.2 along c). The plasmon is given for light polarised along c, since no other principal axis has a lower one. That polarisation's ε₁ first rises through zero at 0.49 eV, but with an ε₂ of 57 that is too damped to count as a plasmon. The lowest zero that is sharp, or has little loss, is the plasmon at 7.95 eV. By axis, the lowest plasmons are: none under 8 eV (a zero at 1.23 eV is too damped) across c and 7.95 eV (a zero at 0.49 eV is too damped) along c.", "Up to 8 eV, the mean ε₂ of the transitions between bands has local peaks of 37 at 0.8 eV, 7.2 at 5.6 eV and 7.2 at 6.7 eV. For light polarised along c, the ε₂ of the transitions between bands is already over 1 at 0.3 eV, the lowest energy that is looked at, so no onset is given. A clear window, in which it stays under 1 just above the plasmon, is looked for only where the plasmon lies under 5 eV.", "At 633 nm, by axis, ε is 4.1 + 10i across c and −0.41 + 15i along c. Depending on the polarisation, it reflects 37% across c and 50% along c, a contrast of 12 points by the unrounded values.", "The absorption of a small sphere of it in water has no strong, clear peak between 0.5 and 5 eV, but rises to 48 μm² per μm³ by 5 eV. The sphere's plasmon needs ε₁ near −3.5 and a small ε₂.", "From 2.12 eV to 3.91 eV, ε₁ is negative for one polarisation and positive for another, and that is the widest of several such stretches. But to count as hyperbolic it has to be larger in size than ε₂ in both, and no such range is 0.05 eV wide. Within that stretch it comes nearest at 3.64 eV, where ε is 1.7 + 8.2i across c and −2.1 + 4.9i along c."]}, "run_times": {"this_property": ["r²SCAN single point with independent-particle optics (5 atoms, 588 k-points, 44 empty bands, k·p interpolation between the k-points): 3.4 min on 4 vCPUs (AMD EPYC)."]}}